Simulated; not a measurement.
{"formula": "SrIrO4", "space_group": "C2/c", "property": "surface energy and band edges", "of": {"face": "(1 1 1)", "termination": "O, with O at 0.09 Å and O at 0.34 Å beneath it as cut"}, "method": {"name": "r²SCAN on a slab, with HSE06 for the band edges that are marked so", "program": "dft", "known_error": "Magnets with a gap are untested, and on ten faces of other crystals ionisation energies were on average 0.8 eV too low in r²SCAN and 0.4 eV off in HSE06, and up to 1.7 and 1.1 too low."}, "notes": ["The slab was started in the crystal's magnetic order, and no other was tried at the face.", "The band edges are the crystal's own, and leave out the face's states in the gap.", "The moments are sizes, for each element's outermost atoms, however deep those lie. Each is within a sphere whose radius is about 0.4 of its atom's shortest bond, so a change in that bond at the face changes the value by that alone.", "The cut breaks 3.9 Ir–O (1.94 Å) and 3.9 Sr–O (2.47 Å) bonds per nm², for the two new faces together.", "The slab's atoms weren't shaken in DFT, so any distortion that orders the orbitals at the face may have been missed. In our tests with a U on six faces whose ions have a choice of orbitals, shaking lowered two surface energies, by 12 and 23%.", "The slab is bare and stoichiometric. A learned potential (PET-OMat) chose its cut and starting positions, from which r²SCAN relaxed it, with its middle held. A reconstruction may have been missed.", "The values leave out spin–orbit coupling.", "The remaining notes are on the crystal's structure and ground state.", "The magnetic orders were compared without spin–orbit coupling, which is strong on Ir, and can change which is lowest.", "r²SCAN can choose the wrong magnetic order, or give one to a crystal that really has none."], "caution": "Some of these results are doubtful; see the notes after them.", "values": {"surface_energy_J_per_m2": 0.45, "ionisation_energy_eV": 5.88, "electron_affinity_eV": 5.13, "ionisation_energy_hse06_eV": 6.86, "electron_affinity_hse06_eV": 4.94, "gap_at_face_eV": 0.33, "filled_surface_states_above_valence_top_eV": 0.43, "tensile_surface_stress_averaged_over_directions_N_per_m": -0.1, "outer_atoms_move_out_from_slab_middle_A": {"O": -0.12}, "moment_within_spheres_of_topmost_atoms_μB": {"O": 0.23, "Ir": 0.28}, "their_moment_within_spheres_in_the_crystal_μB": {"O": 0.07, "Ir": 0.92}}, "structure": {"cell": {"a": 5.438, "b": 13.1, "c": 5.071, "beta": 91.57}, "sites": [["Sr", "4e", 0, 0.1659, 0.25], ["Ir", "4e", 0, 0.4326, 0.25], ["O", "8f", 0.1864, 0.4551, 0.5762], ["O", "8f", 0.2239, 0.3346, 0.1533]], "relaxed_in": "r²SCAN", "starting_structure": "a calculated one from the Alexandria database", "slab": {"atoms": 60, "thickness_A": 17.6, "surface_cell": {"a": 7.09, "b": 7.54, "gamma": 73.5}}}, "ground_state": {"method": "r²SCAN", "program": "dft", "energy_above_hull_meV_per_atom": 22, "magnetic_order": "antiferromagnetic"}, "notes_on_the_results": {"notes": ["The surface stress isn't converged with thickness: a thinner slab gives 0.2 N/m.", "Another cut of this face, which the learned potential puts about as low or lower, wasn't calculated to the end or failed a check.", "The remaining notes are on the crystal's structure and ground state.", "Another structure of this formula, one built by analogy with a form of SrUO₄, in space group Pbcm, lies 9 meV per atom below the crystal.", "Without a U, the gap in r²SCAN of a compound with moments on an open d shell can be several times too narrow."]}, "run_times": {"this_property": ["The learned potential PET-OMat, first guess at the structure, which DFT may not use (12 atoms): 9 s on 4 vCPUs (AMD EPYC).", "The learned potential PET-OMat, screening and relaxations of candidate slabs, 3 runs (at most 96 atoms): from 98 s (1 face) to 6.2 min (13 faces) on 16 vCPUs, summing to 9.6 min.", "r²SCAN relaxation in a fixed cell, 8 runs (spin-polarised, cell with vacuum): from 27 s (24 atoms, 25 k-points, 5 steps) to 2.5 min (60 atoms, 12 k-points, 9 steps) on 16 vCPUs (AMD EPYC), summing to 13 min.", "r²SCAN single point, 13 runs (spin-polarised): from 15 s (12 atoms, 160 k-points) to 2.1 min (60 atoms, 16 k-points, cell with vacuum) on 16 vCPUs (AMD EPYC), summing to 11 min.", "r²SCAN single point (24 atoms, 12 k-points, spin-polarised, cell with vacuum): 24 s on 4 vCPUs (AMD EPYC).", "r²SCAN single point with band energies, 4 runs (spin-polarised, cell with vacuum): from 86 s (36 atoms, 36 k-points, bands at 38 k-points) to 3.0 min (48 atoms, 24 k-points, bands at 29 k-points) on 16 vCPUs (AMD EPYC), summing to 8.8 min.", "r²SCAN single point with band energies, 2 runs (12 atoms, bands at 1 k-point, spin-polarised): 21 s (36 k-points) and 42 s (108 k-points) on 4 vCPUs (Intel Xeon).", "HSE06 single point with band energies (12 atoms, 36 k-points, bands at 5 k-points, spin-polarised): 40 s on 16 vCPUs (AMD EPYC).", "HSE06 single point, 3 runs (spin-polarised, cell with vacuum): from 8.2 min (24 atoms, 12 k-points) to 27 min (36 atoms, 9 k-points) on 16 vCPUs (AMD EPYC), summing to 50 min.", "Together these used 25 vCPU-hours.", "These runs were for 4 cuts of its faces together."]}}